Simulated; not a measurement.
{"formula": "LiTaO3", "space_group": "P4/mbm", "property": "effective masses", "method": {"name": "r²SCAN without spin–orbit coupling or phonons, as the bare bands' conductivity masses, averaged over each edge's carriers at 300 K", "program": "The DFT code and BoltzTraP2 26.3.1", "known_error": "In our tests against HSE06 with spin–orbit coupling, r²SCAN's mean masses were 8% off for the electrons of 12 semiconductors and 13% off for the holes of nine, which were mostly too light."}, "notes": ["A carrier's mass is the harmonic mean over directions.", "The distance to the next band is the least at one k-point, among the states within 0.1 eV of the edge.", "Spin–orbit coupling on its heavy atoms can change the masses markedly.", "The remaining notes are on the crystal's structure and ground state.", "The gap in r²SCAN is typically 20 to 30% too narrow, by our tests.", "With spin–orbit coupling a gap in r²SCAN is usually too narrow, so it needn't be nearer the real one than the gap without."], "structure": {"cell": {"a": 5.379, "c": 3.916}, "sites": [["Li", "2c", 0, 0.5, 0.5], ["Ta", "2a", 0, 0, 0], ["O", "2b", 0, 0, 0.5], ["O", "4g", 0.1785, 0.6785, 0]], "relaxed_in": "r²SCAN", "starting_structure": "a calculated one from the Alexandria database"}, "values": {"electron_mass_mₑ": 0.47, "electron_masses_by_direction_mₑ": {"in the ab plane": 0.67, "along c": 0.3}, "electron_density_of_states_mass_mₑ": 1.4, "effective_density_of_conduction_states_at_300_K_per_cm3": 4.3e+19, "conduction_bottom_at": "Γ", "distance_to_the_next_conduction_band_eV": 0.0, "hole_mass_mₑ": 1.8, "hole_masses_by_direction_mₑ": {"in the ab plane": 2.5, "along c": 1.2}, "hole_density_of_states_mass_mₑ": 4.0, "effective_density_of_valence_states_at_300_K_per_cm3": 2e+20, "valence_top_at": "Z", "distance_to_the_next_valence_band_eV": 0.0}, "ground_state": {"method": "r²SCAN", "program": "dft", "energy_above_hull_meV_per_atom": 104, "magnetic_order": "none"}, "notes_on_the_results": {"notes": ["Two bands meet at the conduction bottom, to within 5 meV.", "Two bands meet at the valence top, to within 5 meV.", "The remaining notes are on the crystal's structure and ground state.", "The crystal lies 104 meV per atom above another structure of this formula, a measured one (COD 2101846) in space group R3c."]}, "run_times": {"this_property": ["r²SCAN single point with band energies (10 atoms, 72 k-points, bands at 60 k-points): 8 s on 4 vCPUs (AMD EPYC).", "r²SCAN single point with band energies, 5 runs (10 atoms, 72 k-points): from 3 s (bands at 250 k-points) to 6 s (bands at 320 k-points) on 16 vCPUs (AMD EPYC), summing to 23 s.", "BoltzTraP2, band interpolation and Boltzmann transport (10 atoms, 6 bands, 792 irreducible k-points): 29 s on 4 vCPUs (AMD EPYC).", "Together these used 8.6 vCPU-minutes."]}}